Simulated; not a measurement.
{"material": "amorphous Ge₅₄Nb₄₆ oxide", "family": "optical oxide films and glasses", "design": {"base": "Ge", "second": "Nb", "second_percent": 46, "third": null, "third_percent": 0, "fourth": null, "fourth_percent": 0}, "nominal_atomic_percent": {"Ge": 16.72, "Nb": 14.24, "O": 69.04}, "method": "One cell of this glass, which learned potentials quenched from the melt and DFT then relaxed. One cell's values scatter about the glass's. Springs kept the hot anions from pairing. So fast a quench leaves more disorder than a real glass has, and the composition may really crystallise or unmix. VASP then calculated the cells in r²SCAN+rVV10 at one k-point, without spin. A cell counts as relaxed if no force is over 0.15 eV/Å. A learned potential proposes how the ions follow a strain or a field, and directions in which it slides are pinned. That can leave one cell's modulus a fifth too high. The moduli are Voigt's averages, an upper bound. Neighbours are counted within 1.32 times the cation's usual distance to its three nearest anions, and their means are over the cations. The mean bond length averages each kind of bond's median. The formation energy is from the elements' crystals and molecules, whose runs had their own cutoff and k-meshes, with no correction. The electrons' responses are plain r²SCAN's. The spectrum is of independent electrons on a finer mesh, with the empty bands raised by HSE06's shift. Tauc's line is fitted where α is 30,000 to 200,000 per cm, and no gap is given where it ends well below the cells' lowest transitions. The index is at 633 nm, from ε∞ in a finite field, with that spectrum's dispersion.", "check_against_measurements": {"summary": "Against measurements on dense films and bulk glasses of oxides and oxynitrides, this method's mean error, and its root-mean-square error in a change, were: density 1% low and 5% (45 cases); Young's modulus 18% low and 21% (29 cases); index 1% high and 3% (34 cases); dielectric constant κ 3% low and 37% (76 cases); Tauc gap 13% low and 23% (31 cases, and 1 with no value). Over amorphous materials of all sorts, they were 1% high and 2% for 50 bond lengths, and 1% high and 13% for 53 coordination numbers. No formation energy or thermal conductivity was compared.", "properties": {"density": {"bar": "met", "least_change_taken_as_resolved": "12%"}, "Young's modulus": {"bar": "missed, with an error in a change of 21% (23% among films), against a bar of 11% and 64% for predicting no change", "least_change_taken_as_resolved": "26%"}, "refractive index": {"bar": "missed, with an error in a change of 4.1% among films, against a bar of 3.5% and 19% for predicting no change", "least_change_taken_as_resolved": "7%"}, "dielectric constant κ": {"bar": "missed, with an error in a change of 37% (45% among films), against a bar of 15% and 90% for predicting no change", "least_change_taken_as_resolved": "57%"}, "Tauc gap": {"bar": "missed, with an error in a change of 23%, against a bar of 9% and 39% for predicting no change", "least_change_taken_as_resolved": "26%"}, "mean bond length": {"bar": "missed, with an error in a change of 2.7% among films, against a bar of 2% and 22% for predicting no change", "least_change_taken_as_resolved": "4%"}, "mean coordination number": {"bar": "missed, with an error in a change of 13% (15% among films), against a bar of 10% and 69% for predicting no change", "least_change_taken_as_resolved": "17%"}}}, "atoms_in_the_cell": {"Ge": 16, "Nb": 14, "O": 67}, "density_g_per_cm3": 3.831, "youngs_modulus_gpa": 55.35, "mean_coordination": 4.733, "mean_bond_length_angstrom": 1.858, "formation_energy_ev_per_atom": -2.263, "static_dielectric_constant": 11.679, "refractive_index": 1.856, "tauc_gap_ev": 4.544, "bulk_modulus_gpa": 45.133, "shear_modulus_gpa": 21.361, "electronic_dielectric_constant": 3.316, "hse06_gap_between_levels_at_gamma_ev": 4.207, "failures": [], "structure_from_the_learned_potential": {"cubic_cell_side_angstrom": 11.546, "positions_angstrom": {"Ge": [[1.698, 1.85, 4.991], [1.329, 9.501, 9.615], [4.976, 11.1, 0.829], [6.557, 5.832, 6.703], [10.24, 7.781, 2.399], [3.234, 3.54, 10.614], [0.392, 4.44, 0.129], [8.647, 6.032, 4.33], [7.258, 8.324, 8.391], [1.732, 3.856, 2.845], [7.743, 2.806, 6.219], [4.468, 9.581, 9.517], [4.739, 6.297, 10.786], [3.803, 1.605, 2.712], [5.078, 8.676, 5.778], [3.669, 6.674, 7.574]], "Nb": [[4.102, 5.78, 4.202], [11.384, 10.641, 1.077], [9.174, 2.215, 0.533], [1.788, 8.593, 3.726], [6.679, 3.418, 3.002], [10.397, 4.367, 7.04], [10.319, 6.97, 9.546], [7.769, 4.825, 9.696], [6.146, 11.281, 7.234], [7.798, 5.847, 1.01], [1.278, 10.356, 6.128], [4.962, 8.044, 2.024], [6.153, 1.806, 10.409], [1.775, 3.973, 7.58]], "O": [[0.052, 8.334, 9.713], [4.348, 2.259, 10.988], [3.16, 1.216, 4.277], [10.641, 6.164, 7.957], [2.704, 9.956, 5.054], [5.972, 0.871, 8.899], [0.839, 10.555, 2.528], [8.748, 6.391, 10.54], [8.316, 4.182, 11.511], [3.143, 8.762, 2.464], [8.24, 5.091, 2.906], [9.43, 2.749, 6.677], [0.925, 4.935, 1.762], [9.336, 7.592, 3.895], [4.5, 6.455, 9.062], [4.444, 7.719, 0.232], [7.404, 10.139, 7.81], [6.714, 7.225, 1.809], [7.77, 3.109, 4.535], [8.947, 8.239, 8.789], [8.157, 1.733, 10.595], [5.559, 10.344, 5.636], [5.993, 8.673, 9.615], [8.123, 2.362, 1.991], [7.112, 6.25, 5.113], [7.201, 6.301, 8.321], [1.193, 10.293, 8.054], [2.493, 7.185, 4.578], [9.183, 4.218, 8.786], [5.365, 4.418, 4.119], [10.132, 9.276, 1.431], [6.266, 0.625, 0.401], [0.722, 0.526, 5.6], [3.156, 3.664, 8.867], [4.535, 10.537, 8.053], [6.892, 4.104, 7.053], [3.629, 0.212, 1.704], [0.284, 9.173, 5.224], [2.972, 2.96, 1.977], [2.606, 4.639, 4.149], [2.906, 8.719, 9.558], [6.334, 3.585, 9.743], [9.533, 5.299, 5.631], [6.365, 4.488, 1.539], [6.375, 7.939, 6.818], [0.24, 3.627, 8.47], [3.707, 8.278, 6.865], [11.444, 5.757, 10.674], [4.191, 6.207, 2.459], [0.944, 10.449, 11.051], [2.154, 5.885, 7.495], [1.574, 3.295, 11.074], [4.245, 10.631, 10.87], [3.646, 5.075, 11.342], [5.63, 9.792, 1.781], [4.748, 5.815, 6.382], [10.675, 3.311, 0.525], [5.035, 7.806, 4.256], [5.498, 1.951, 2.885], [0.389, 7.716, 2.757], [6.94, 1.27, 6.458], [0.428, 4.318, 6.097], [0.769, 2.681, 3.752], [10.293, 0.622, 0.909], [2.359, 2.577, 6.43], [9.55, 6.617, 1.331], [6.433, 5.995, 10.979]]}}, "structure_relaxed_by_dft": {"cubic_cell_side_angstrom": 11.529, "positions_angstrom": {"Ge": [[1.67, 1.819, 4.998], [1.333, 9.449, 9.618], [4.971, 11.093, 0.829], [6.538, 5.878, 6.689], [10.228, 7.768, 2.361], [3.225, 3.517, 10.637], [0.389, 4.438, 0.157], [8.633, 6.039, 4.301], [7.25, 8.319, 8.388], [1.729, 3.861, 2.865], [7.745, 2.833, 6.231], [4.476, 9.545, 9.52], [4.716, 6.29, 10.767], [3.788, 1.602, 2.714], [5.035, 8.699, 5.763], [3.641, 6.678, 7.564]], "Nb": [[4.112, 5.771, 4.198], [11.363, 10.632, 1.059], [9.155, 2.22, 0.518], [1.789, 8.593, 3.682], [6.684, 3.402, 2.996], [10.417, 4.414, 7.018], [10.294, 6.938, 9.531], [7.735, 4.821, 9.669], [6.121, 11.283, 7.224], [7.789, 5.842, 0.996], [1.257, 10.289, 6.113], [4.965, 8.046, 2.033], [6.153, 1.804, 10.399], [1.789, 3.939, 7.585]], "O": [[0.057, 8.278, 9.771], [4.355, 2.256, 11.03], [3.136, 1.199, 4.274], [10.681, 6.203, 7.908], [2.688, 9.944, 5.013], [5.922, 0.85, 8.904], [0.829, 10.515, 2.52], [8.709, 6.387, 10.555], [8.28, 4.145, 11.468], [3.159, 8.752, 2.419], [8.234, 5.071, 2.89], [9.431, 2.783, 6.708], [0.931, 4.957, 1.782], [9.307, 7.609, 3.855], [4.518, 6.444, 9.032], [4.459, 7.717, 0.231], [7.37, 10.123, 7.804], [6.742, 7.216, 1.798], [7.777, 3.124, 4.54], [8.951, 8.237, 8.787], [8.152, 1.726, 10.551], [5.533, 10.361, 5.614], [6.002, 8.643, 9.64], [8.098, 2.347, 1.974], [7.108, 6.282, 5.094], [7.209, 6.335, 8.307], [1.187, 10.2, 8.038], [2.495, 7.178, 4.527], [9.193, 4.305, 8.767], [5.385, 4.421, 4.104], [10.118, 9.252, 1.371], [6.273, 0.629, 0.419], [0.696, 0.482, 5.597], [3.159, 3.634, 8.881], [4.536, 10.476, 8.037], [6.892, 4.148, 7.052], [3.611, 0.212, 1.697], [0.267, 9.116, 5.192], [2.965, 2.968, 1.978], [2.62, 4.619, 4.178], [2.915, 8.658, 9.554], [6.304, 3.572, 9.692], [9.535, 5.305, 5.592], [6.358, 4.475, 1.526], [6.311, 7.927, 6.821], [0.246, 3.633, 8.47], [3.646, 8.272, 6.826], [11.413, 5.72, 10.644], [4.211, 6.195, 2.448], [0.952, 10.435, 11.03], [2.137, 5.866, 7.494], [1.558, 3.269, 11.086], [4.231, 10.612, 10.858], [3.606, 5.084, 11.331], [5.642, 9.785, 1.782], [4.725, 5.815, 6.366], [10.65, 3.323, 0.578], [5.035, 7.816, 4.237], [5.484, 1.945, 2.915], [0.399, 7.705, 2.708], [6.953, 1.291, 6.485], [0.466, 4.32, 6.081], [0.754, 2.677, 3.758], [10.271, 0.627, 0.891], [2.342, 2.508, 6.458], [9.585, 6.549, 1.323], [6.412, 5.967, 10.951]]}}, "run_times": ["melt and quench on the learned potential PET-MAD-S 1.6 (with VASP's single points, to correct its pressure), 6 runs (97 to 100 atoms): 5,330 to 10,030 s each on 4 vCPUs (AMD EPYC, Intel Xeon).", "r²SCAN+rVV10 relaxation in VASP, 6 runs (97 to 100 atoms): 824 to 2,080 s each on 16 vCPUs (AMD EPYC, Intel Xeon).", "r²SCAN response to a field in VASP, 4 runs (97 to 100 atoms): 2,115 to 4,668 s each on 16 vCPUs (AMD EPYC, Intel Xeon).", "r²SCAN+rVV10 force constants in VASP, 4 runs (97 to 100 atoms): 1,403 to 2,148 s each on 16 vCPUs (AMD EPYC, Intel Xeon).", "r²SCAN+rVV10 elastic constants in VASP, 6 runs (97 to 100 atoms): 1,696 to 3,983 s each on 16 vCPUs (AMD EPYC, Intel Xeon).", "HSE06 levels in VASP, 4 runs (97 to 100 atoms): 343 to 457 s each on 16 vCPUs (AMD EPYC).", "r²SCAN optical spectrum in VASP, 4 runs (97 to 100 atoms): 995 to 1,513 s each on 16 vCPUs (AMD EPYC, Intel Xeon).", "r²SCAN response to a field in VASP (again, by damped steps, as the Born charges had missed their sum rule), 3 runs (97 to 100 atoms): 6,866 to 11,798 s each on 16 vCPUs (AMD EPYC)."]}